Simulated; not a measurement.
{"formula": "ScTaO4", "space_group": "C2/c", "property": "Bader charges", "method": {"name": "r²SCAN, with Bader's analysis of the density", "program": "our DFT code", "known_error": "In our tests on over 100 crystals, our DFT code's and VASP's mean charges of an element differed by 0.01 e in the median, and by about 0.3 e at most, in perchlorates, where our DFT code's match a calculation with all the electrons."}, "notes": ["Sites are numbered by element in the order of the structure's list, and are given only where an element's atoms differ by 0.05 e or more.", "A Bader charge is not an oxidation state: in a salt it's usually smaller, and in an alloy it also counts how the atoms share the space.", "Our own script averages the atoms' charges, and gives any maximum of the density on a bond between two like atoms of a non-metal or metalloid to those atoms.", "The values leave out spin–orbit coupling.", "The remaining notes are on the crystal's structure and ground state.", "In a wide-gap oxide of Ti, V, Nb, Ta, Mo or W, the gap in r²SCAN is typically 0 to 15% below the measured edge of absorption, by our tests."], "structure": {"cell": {"a": 6.764, "b": 10.605, "c": 4.931, "beta": 131.73}, "sites": [["Sc", "4e", 0, 0.1337, 0.25], ["Ta", "4e", 0, 0.6047, 0.25], ["O", "8f", 0.1758, 0.2876, 0.67], ["O", "8f", 0.2486, 0.4665, 0.2367]], "relaxed_in": "r²SCAN", "starting_structure": "a calculated one from the Alexandria database"}, "values": {"mean_charges_e": {"Sc": 2.17, "Ta": 2.98, "O": -1.29}, "charges_of_unlike_sites_e": {"O1": -1.26, "O2": -1.31}, "mean_basin_volumes_Å3": {"Sc": 8.4, "Ta": 9.2, "O": 12.1}}, "ground_state": {"method": "r²SCAN", "program": "our DFT code", "energy_above_hull_meV_per_atom": 52, "magnetic_order": "none"}, "notes_on_the_results": {"notes": ["The remaining notes are on the crystal's structure and ground state.", "The crystal lies 52 meV per atom above another structure of this formula, one from the Materials Project in space group P2/c."]}, "run_times": {"this_property": ["Our DFT code, r²SCAN single point with Bader charges (12 atoms, 288 k-points): 27 s on 4 vCPUs (AMD EPYC)."]}}